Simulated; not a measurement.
{"property": "hyperfine couplings of a paramagnetic defect, as ESR and ENDOR would see them", "host": "β-Ga₂O₃", "formula": "Ga2O3", "defect": "F on a site of O next to a vacancy of Ga", "symbol": "F_O–v_Ga", "charge": -1, "spin_S": "1/2", "lies_on": "site 1 of Ga's 2 kinds (4 O at a mean 1.84 Å in the crystal) and site 1 of O's 3 kinds (3 Ga at a mean 1.91 Å in the crystal)", "method": "Every coupling is calculated by DFT, and not measured, in the plane-wave PAW program VASP 6.6.1 (a patched build), with the tensors as in Szász, Hornos, Marsman and Gali (Phys. Rev. B 88, 075202). Each is under its method's name: the screened hybrid HSE06; DD-PBE0, an unscreened hybrid with a share of 1/ε∞ = 0.265 of exact exchange (with ε∞ from r²SCAN in our DFT code); the meta-GGA r²SCAN; or the GGA PBEsol. With less exact exchange a trapped carrier tends to spread further. The cell has 170 sites, on r²SCAN's lattice from our DFT code, with the Γ point alone, a cutoff of 405 eV and the PAW files F, Ga_d_GW and O. The starting structure and the spin came from an earlier search over sites, shapes and spins, in r²SCAN and HSE06 in our DFT code. HSE06 relaxed it at that spin, aiming at forces under 0.05 eV/Å. Each method was then made self-consistent at that one structure and spin, from HSE06's orbitals. The contact term includes VASP's perturbative term for the core's polarisation at F and O, which VASP finds with a GGA's potential in every method. It leaves out the frozen core's polarisation at Ga. The calculation is scalar-relativistic, with no spin–orbit coupling, and so has no g shift and no orbital term. It has no vibrations either. Nuclear spins, moments and abundances are from EasySpin's table, after Stone (IAEA INDC(NDS)-0658 and 0650).", "lab_check": "For nuclei other than transition-metal guests' own, the method passed its check against 73 measured couplings of 45 centres: HSE06's median error in a coupling's size was 7%, with 65 within 30%. DD-PBE0's was 7%, r²SCAN's 10% and PBEsol's 19%. HSE06's median error in 16 measured quadrupole couplings' sizes was 8%, and 58 of 71 centres had the point group of their source's model. Signs weren't checked, and many of the measured values were read from abstracts or from others' tables. Another 8 measured centres have no finished calculation.", "known_error": "In tests in HSE06 on a few centres, the largest coupling of the atom with the most spin changed by up to 7% in a cell twice as large (5 centres, in SiC, AlN, Si₃N₄ and HfO₂), by up to 3% with a higher cutoff and finer grids (9 centres), and by under 1% when relaxed further (10). In the first two of those tests, weaker couplings changed by up to 11% and 6%. All of those were at the Γ point. For five more centres in smaller cells of InGaZnO₄, In₂O₃ and ZnO, three of them at a mean-value point, the higher cutoff and finer grids changed none by over 4%. In narrower gaps the spin reaches further, and the errors are larger: for Se⁺ in Si, in PBEsol, 512 sites on a mesh changed the nearest Si's coupling by about 20%, and a weaker one by over a factor of two. Each PAW file was tested on a few small radicals or free ions, against all-electron X2C in PySCF in the same functional, with the coupling's operator by our own code. Each isotope below has VASP's error in a for the worst test with s-like spin, and for the worst with pure p or d spin, whose a comes from polarisation alone, where there was such a test. Those errors are percentages of the all-electron HSE06 value, and a positive one lies on the side away from zero. With p or d spin, much of r²SCAN's and PBEsol's difference from HSE06 in a is this error in the core's treatment, so b and the atoms' spins compare the functionals more fairly. The field gradients weren't tested in that way. Quadrupole couplings of B, Zn, Ga, Ge and In may be somewhat off. Searching 61 defects again, with three times the random moves, found a lower state at 7 of their 183 stable charges (4%).", "definitions": "Couplings are for H = S·A·I, with the state's whole spin S, and include the sign of the isotope's magnetic moment. The isotropic part a is the contact term. The axial part b is half of the dipolar principal value of largest size, so an axial tensor has a + 2b along its axis and a − b across it. At g = 2, 28.0 MHz splits a line by 1 mT. Vzz is the electric field gradient's principal value of largest size, and η is |Vxx − Vyy|/|Vzz|. In the methods other than HSE06, b and Vzz are from the principal values whose axes lie nearest to HSE06's. An atom's spin is the net spin, in electrons, of all the space that is nearer to it than to any other atom, so a vacancy's is shared among its neighbours. The parts by angular momentum are those within its PAW sphere, which misses much of a diffuse orbital and can take in some of a neighbour's. Places are in Å from the defect's middle. They and the axes are in the Cartesian frame of the primitive cell below. A small v is a vacancy.", "structure_in_HSE06": {"in_words": "One Ga lies between the sites, with 6 O at 1.96 to 2.04 Å. One F lies on a 3-fold site of O, with 2 Ga at 1.95 to 1.96 Å and 1 O at 2.53 Å. A 4-fold site of Ga is empty, 1.81 Å from the Ga and 1.93 Å from the F. A 4-fold site of Ga is empty, 1.80 Å from the Ga and 5.53 Å from the F. The two empty sites are 3.61 Å apart. Those two atoms are 3.73 Å apart. A host's atom between the sites, with an empty site beside it, has sometimes just swung aside, with its bonds whole.", "atoms_as_element_x_y_z_spin": ["Ga 0.29 0.00 0.89 0.00", "F -0.87 0.00 -2.66 0.00", "O -0.06 1.42 2.21 0.01", "O -0.07 -1.42 2.20 0.01", "O 0.65 -1.43 -0.40 0.00", "O 0.65 1.43 -0.40 0.00", "O 1.52 -0.01 4.39 0.93", "Ga -0.50 -1.55 -3.77 0.00", "Ga -0.50 1.57 -3.78 0.00", "O -1.73 0.00 0.68 0.00", "O 2.32 0.00 1.09 0.00", "O -0.35 -0.01 -5.13 0.00"]}, "spin_on_all_atoms_by_element": {"HSE06": {"F": 0.0, "Ga": -0.02, "O": 1.02}, "DD-PBE0": {"F": 0.0, "Ga": -0.02, "O": 1.02}, "r²SCAN": {"F": 0.0, "Ga": -0.02, "O": 1.02}, "PBEsol": {"F": 0.0, "Ga": -0.02, "O": 1.02}}, "isotopes": {"⁶⁹Ga": {"I": "3/2", "γ/2π_MHz/T": 10.248, "Q_barn": 0.171, "natural_abundance_percent": 60.108, "tests_on_radicals": {"with s-like spin": {"all_electron_a_in_HSE06_MHz": 1783, "VASP's_error_percent": {"HSE06": -1, "r²SCAN": -3, "PBEsol": 0}}, "with pure p spin": {"all_electron_a_in_HSE06_MHz": -310, "VASP's_error_percent": {"HSE06": 22, "r²SCAN": 31, "PBEsol": 5}}, "VASP's_error_in_b_in_HSE06_percent": -2}}, "¹⁹F": {"I": "1/2", "γ/2π_MHz/T": 40.078, "natural_abundance_percent": 100.0, "tests_on_radicals": {"with s-like spin": {"all_electron_a_in_HSE06_MHz": 999, "VASP's_error_percent": {"HSE06": -1, "r²SCAN": 7, "PBEsol": 0}}, "with pure p spin": {"all_electron_a_in_HSE06_MHz": 153, "VASP's_error_percent": {"HSE06": 32, "r²SCAN": 205, "PBEsol": 59}}, "VASP's_error_in_b_in_HSE06_percent": 1}}, "¹⁷O": {"I": "5/2", "γ/2π_MHz/T": -5.774, "Q_barn": -0.0256, "natural_abundance_percent": 0.038, "tests_on_radicals": {"with s-like spin": {"all_electron_a_in_HSE06_MHz": -275, "VASP's_error_percent": {"HSE06": 3, "r²SCAN": 15, "PBEsol": 6}}, "with pure p spin": {"all_electron_a_in_HSE06_MHz": -58.8, "VASP's_error_percent": {"HSE06": 5, "r²SCAN": 69, "PBEsol": 19}}, "VASP's_error_in_b_in_HSE06_percent": 2}}}, "about_the_shells": "No symmetry was imposed on the runs. The approximate point group has those of the crystal's operations that keep the nearby atoms within 0.07 Å (0.2 Å in a flexible network, if its bonds match), and the main spins and their couplings within 15%, in HSE06 or on a mesh if one was run. Spins and tensors are averaged over it, since the supercell and its k-point often have less symmetry than the defect. Where they split like nuclei by more than that, the group found is too low. A shell is the nuclei of one element that lie about as far from the defect's middle and whose principal values match within about 5% of the largest, by symmetry or by chance. Its values are their mean, and its place, neighbours and axis are those of one of them. Only the defect's own atoms, those with the most spin and the most strongly coupled are given, and none that lies nearly as close to the defect's image in the next cell. The values are for one frozen structure, whose spin can be gathered on fewer atoms than ESR finds. A real centre that hops or tunnels between like distortions shows their average, and one on another of the host's sites may differ.", "approximate_point_group": "Cs", "shells": [{"nucleus": "⁶⁹Ga", "count": 1, "role": "the defect's own", "place_Å": "0.29 0.00 0.89", "from_the_nearest_atom_with_the_most_spin_Å": 3.71, "neighbours": "6 O at 1.96 to 2.04 Å", "spin_on_each_atom": {"HSE06": 0.0, "DD-PBE0": 0.0, "r²SCAN": -0.001, "PBEsol": -0.001}, "isotropic_a_MHz": {"HSE06": -1.87, "DD-PBE0": -1.75, "r²SCAN": -4.77, "PBEsol": -13.2}, "axial_b_MHz": {"HSE06": 0.38, "DD-PBE0": 0.38, "r²SCAN": 0.38, "PBEsol": 0.33}, "principal_values_in_HSE06_MHz": [-2.27, -2.22, -1.11], "axis_of_b_in_HSE06": "0.32 0.00 0.95", "quadrupole_coupling_eQVzz/h_MHz": {"HSE06": 20.9, "DD-PBE0": 21.0, "r²SCAN": 20.2, "PBEsol": 20.1}, "η_in_HSE06": 0.47}, {"nucleus": "¹⁹F", "count": 1, "role": "the defect's own", "place_Å": "-0.87 0.00 -2.66", "from_the_nearest_atom_with_the_most_spin_Å": 7.44, "neighbours": "2 Ga at 1.95 to 1.96 Å", "spin_on_each_atom": {"HSE06": 0.0, "DD-PBE0": 0.0, "r²SCAN": 0.0, "PBEsol": 0.0}, "isotropic_a_MHz": {"HSE06": 0.31, "DD-PBE0": 0.29, "r²SCAN": 0.6, "PBEsol": 1.17}, "core's_part_of_a_in_HSE06_MHz": -0.02, "axial_b_MHz": {"HSE06": -0.22, "DD-PBE0": -0.22, "r²SCAN": -0.25, "PBEsol": -0.31}, "principal_values_in_HSE06_MHz": [0.65, 0.4, -0.12], "axis_of_b_in_HSE06": "0.97 0.00 -0.22"}, {"nucleus": "¹⁷O", "count": 1, "role": "the one with the most spin in HSE06", "place_Å": "1.52 -0.01 4.39", "neighbours": "2 Ga at 1.97 to 1.98 Å", "spin_on_each_atom": {"HSE06": 0.931, "DD-PBE0": 0.936, "r²SCAN": 0.886, "PBEsol": 0.745}, "spin_in_its_sphere_in_HSE06": {"s": 0.013, "p": 0.733}, "isotropic_a_MHz": {"HSE06": -47.6, "DD-PBE0": -49.0, "r²SCAN": -102, "PBEsol": -26.1}, "core's_part_of_a_in_HSE06_MHz": 116, "axial_b_MHz": {"HSE06": -135, "DD-PBE0": -136, "r²SCAN": -130, "PBEsol": -108}, "principal_values_in_HSE06_MHz": [-318, 88.9, 86.6], "axis_of_b_in_HSE06": "0.81 0.00 0.59", "quadrupole_coupling_eQVzz/h_MHz": {"HSE06": -14.6, "DD-PBE0": -14.7, "r²SCAN": -13.7, "PBEsol": -10.5}, "η_in_HSE06": 0.31}, {"nucleus": "⁶⁹Ga", "count": 2, "place_Å": "1.07 1.55 5.51", "from_the_nearest_atom_with_the_most_spin_Å": 1.97, "neighbours": "6 O at 1.91 to 2.09 Å", "spin_on_each_atom": {"HSE06": -0.007, "DD-PBE0": -0.007, "r²SCAN": -0.007, "PBEsol": -0.006}, "spin_in_its_sphere_in_HSE06": {"s": -0.005, "p": -0.008, "d": 0.001}, "isotropic_a_MHz": {"HSE06": -85.7, "DD-PBE0": -85.1, "r²SCAN": -90.3, "PBEsol": -91.5}, "axial_b_MHz": {"HSE06": -0.7, "DD-PBE0": -0.73, "r²SCAN": -0.82, "PBEsol": -0.43}, "principal_values_in_HSE06_MHz": [-87.1, -85.3, -84.6], "axis_of_b_in_HSE06": "0.09 0.79 0.61", "quadrupole_coupling_eQVzz/h_MHz": {"HSE06": 11.7, "DD-PBE0": 11.8, "r²SCAN": 11.1, "PBEsol": 10.9}, "η_in_HSE06": 0.13}, {"nucleus": "¹⁷O", "count": 2, "place_Å": "2.98 1.50 6.14", "from_the_nearest_atom_with_the_most_spin_Å": 2.73, "neighbours": "4 Ga at 1.88 to 2.10 Å", "spin_on_each_atom": {"HSE06": 0.024, "DD-PBE0": 0.023, "r²SCAN": 0.03, "PBEsol": 0.038}, "spin_in_its_sphere_in_HSE06": {"s": 0.001, "p": 0.021}, "isotropic_a_MHz": {"HSE06": -4.58, "DD-PBE0": -4.73, "r²SCAN": -5.51, "PBEsol": -2.33}, "core's_part_of_a_in_HSE06_MHz": 3.66, "axial_b_MHz": {"HSE06": -4.73, "DD-PBE0": -4.62, "r²SCAN": -5.8, "PBEsol": -6.69}, "principal_values_in_HSE06_MHz": [-14.0, 0.22, 0.1], "axis_of_b_in_HSE06": "0.50 0.54 0.68", "quadrupole_coupling_eQVzz/h_MHz": {"HSE06": -2.28, "DD-PBE0": -2.28, "r²SCAN": -2.15, "PBEsol": -2.18}, "η_in_HSE06": 0.4}, {"nucleus": "⁶⁹Ga", "count": 1, "place_Å": "-0.42 -0.01 8.20", "from_the_nearest_atom_with_the_most_spin_Å": 4.28, "neighbours": "4 O at 1.82 to 1.86 Å", "spin_on_each_atom": {"HSE06": 0.0, "DD-PBE0": 0.0, "r²SCAN": 0.0, "PBEsol": 0.0}, "isotropic_a_MHz": {"HSE06": -4.02, "DD-PBE0": -3.8, "r²SCAN": -5.83, "PBEsol": -7.59}, "axial_b_MHz": {"HSE06": 0.41, "DD-PBE0": 0.4, "r²SCAN": 0.47, "PBEsol": 0.49}, "principal_values_in_HSE06_MHz": [-4.44, -4.42, -3.21], "axis_of_b_in_HSE06": "-0.56 0.00 0.83", "quadrupole_coupling_eQVzz/h_MHz": {"HSE06": 15.8, "DD-PBE0": 15.9, "r²SCAN": 15.4, "PBEsol": 15.1}, "η_in_HSE06": 0.74}, {"nucleus": "⁶⁹Ga", "count": 2, "place_Å": "4.34 -1.53 4.86", "from_the_nearest_atom_with_the_most_spin_Å": 3.23, "neighbours": "4 O at 1.83 to 1.87 Å", "spin_on_each_atom": {"HSE06": -0.001, "DD-PBE0": -0.001, "r²SCAN": -0.001, "PBEsol": -0.001}, "isotropic_a_MHz": {"HSE06": -2.98, "DD-PBE0": -2.93, "r²SCAN": -3.38, "PBEsol": -4.19}, "axial_b_MHz": {"HSE06": 0.42, "DD-PBE0": 0.42, "r²SCAN": 0.41, "PBEsol": 0.39}, "principal_values_in_HSE06_MHz": [-3.52, -3.28, -2.14], "axis_of_b_in_HSE06": "0.83 -0.50 0.24", "quadrupole_coupling_eQVzz/h_MHz": {"HSE06": 15.7, "DD-PBE0": 15.7, "r²SCAN": 15.3, "PBEsol": 15.3}, "η_in_HSE06": 0.6}], "agreement_between_methods": {"about": "Each is against HSE06. The overlap is 1 − Σ|s − s′|/Σ(|s| + |s′|) over all atoms, and is 1 where their spins are the same. The counts and the mean are over the shells above that have a principal value of 5 MHz or more in HSE06, and the mean is of the changes' sizes, in the principal value whose axis lies nearest to that of HSE06's largest. DD-PBE0 has nearly HSE06's share of exact exchange in this host, so their agreement is little test.", "DD-PBE0": {"overlap_of_the_atoms'_spins": 1.0, "shells_with_the_same_sign_of_a": "3 of 3", "same_strongest_shell": true, "mean_change_in_the_largest_principal_value_percent": 1}, "r²SCAN": {"overlap_of_the_atoms'_spins": 0.95, "shells_with_the_same_sign_of_a": "3 of 3", "same_strongest_shell": true, "mean_change_in_the_largest_principal_value_percent": 14}, "PBEsol": {"overlap_of_the_atoms'_spins": 0.82, "shells_with_the_same_sign_of_a": "3 of 3", "same_strongest_shell": true, "mean_change_in_the_largest_principal_value_percent": 14}}, "host_crystal": {"space_group": "C2/m", "primitive_cell_Å": ["0.0000 3.0398 0.0000", "-1.3888 0.0000 5.6410", "6.1283 -1.5199 0.0022"], "supercell_matrix": [[-2, -2, -1], [-4, 1, 0], [1, -1, -2]], "nearest_image_Å": 12.6}, "run_times": ["a rough start in PBEsol or PBEsol+U, an HSE06 relaxation, and the couplings in HSE06 and then in the three other methods, in VASP (169 atoms): 8,319 s on 32 vCPUs (AMD EPYC)."]}